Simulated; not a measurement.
{"formula": "CaLa2Zn", "space_group": "P4mm", "property": "a calculation that gave no result", "of": {"calculation": "magnetocrystalline anisotropy", "settings": {"functional": "r2SCAN", "self-consistent": false}}, "method": {"name": "magnetocrystalline anisotropy, for the crystal as relaxed in r²SCAN", "program": "dft"}, "notes": ["The remaining notes are on the crystal's structure and ground state.", "r²SCAN can give a metal moments that are too large, or that the real one lacks, and can choose the wrong order."], "structure": {"cell": {"a": 3.711, "c": 9.404}, "sites": [["Ca", "1a", 0, 0, 0], ["La", "1a", 0, 0, 0.3905], ["La", "1b", 0.5, 0.5, 0.6708], ["Zn", "1b", 0.5, 0.5, 0.1915]], "relaxed_in": "r²SCAN", "starting_structure": "a calculated one from the Alexandria database"}, "ground_state": {"method": "r²SCAN", "program": "dft", "energy_above_hull_meV_per_atom": 59, "magnetic_order": "ferromagnetic"}, "notes_on_the_results": {"notes": ["The anisotropy is not settled, since the spins' response to spin–orbit coupling could not be solved."]}, "run_times": {"this_calculation": ["r²SCAN single point with force-theorem magnetic anisotropy, stopped by an error, 2 runs (4 atoms, 288 k-points, spin-polarised): 30 to 63 s each on 16 vCPUs (Intel Xeon)."]}}